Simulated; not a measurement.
{"formula": "NaSbSe2", "space_group": "C2/c", "property": "refractive index and optical absorption", "method": {"name": "r²SCAN+rVV10 by independent particles, moved to HSE06's gap, without excitons, local fields, phonons or spin–orbit coupling", "program": "dft", "known_error": "In our tests on 54 crystals with direct gaps over 1.2 eV, it missed the refractive index measured below the gap by 3% on average, while Abbe numbers were about a quarter too high, and absorption near the edge was often only half the measured."}, "notes": ["If p, d or f levels of Sb form a band edge, spin–orbit coupling mixes them, which can brighten a weak or forbidden transition, though not one that parity forbids, and can shrink the spread between polarisations.", "Coordinates of k are in the reciprocal axes of the conventional cell.", "The remaining notes are on the crystal's structure and ground state.", "Without spin–orbit coupling, a narrow gap in r²SCAN+rVV10 of a compound of Sb, Te, Hg or Tl can be too wide as well as too narrow."], "caution": "Some of these results are doubtful; see the notes after them.", "values": {"refractive_index_at_long_wavelengths": 3.21, "electronic_permittivity": 10.3, "refractive_index_at_589_nm": 3.7, "refractive_index_at_589_nm_by_polarisation": {"at 12° from a": 3.53, "along b": 3.54, "at 22° from c": 4.07}, "birefringence_at_long_wavelengths": 0.403, "birefringence_at_589_nm": 0.543, "abbe_number": null, "onset_of_direct_absorption_at_1_per_μm_eV": 1.15, "onset_above_band_gap_eV": 0.32, "onset_of_direct_absorption_at_10_per_μm_eV": 1.79, "direct_absorption_at_589_nm_per_μm": 13, "efficiency_of_an_ideal_solar_cell_0.5_μm_thick_by_direct_absorption_percent": 22.3}, "structure": {"cell": {"a": 8.36, "b": 8.52, "c": 7.147, "beta": 123.85}, "sites": [["Na", "4e", 0, 0.136, 0.25], ["Sb", "4e", 0, 0.6003, 0.25], ["Se", "8f", 0.2311, 0.4018, 0.2384]], "relaxed_in": "r²SCAN+rVV10", "starting_structure": "a calculated one from the Alexandria database"}, "ground_state": {"method": "r²SCAN+rVV10", "program": "dft", "energy_above_hull_meV_per_atom": 0, "magnetic_order": "none"}, "notes_on_the_results": {"notes": ["Every transition is moved up by 0.27 eV, which makes the least direct gap 0.90 eV, as in HSE06. The band gap in HSE06 is 0.84 eV, and without phonons nothing is absorbed between the two.", "The transition across r²SCAN+rVV10's least direct gap, at the zone-boundary point k = (0, 1, 0), is forbidden or nearly so: its Kane energy 2|p|²/m is under 0.01 eV. The first transition at that point whose mean Kane energy is 1 eV or more lies 0.77 eV higher.", "Some polarisation reaches 1 per μm at 1.01 eV, and at 1.78 eV all of them do, a spread of 0.77 eV. The first polarisation lies at 22° from a and the last at 46° from c, 81° apart.", "Up to 8 eV, the mean ε₂, smoothed by 0.1 eV, has a peak of 19 at 3.0 eV.", "Light of 589 nm lies above the direct gap, so the index there is the real part of a complex one, which we haven't tested and which can change fast with the wavelength. The mean index rises by 0.2674 from 656 to 486 nm, for an Abbe number of 10.1, which doesn't count, since the crystal absorbs at or near those wavelengths.", "Sunlight (AM1.5G) offers 52.6 mA/cm² above the band gap of 0.84 eV, of which a film 500 nm thick on a mirror, with no reflection at its front, absorbs 44.2 by direct transitions. With only the radiative loss of a perfect absorber with that gap, a film's efficiency would be 22.3%.", "Spin–orbit coupling, which is left out, narrows the least direct gap by 0.10 eV, and may move the onsets by as much.", "The onsets share the error of HSE06's gap. In our tests on 27 semiconductors to which it gave under 1 eV, HSE06 missed the measured gap by 0.2 eV on average.", "The remaining notes are on the crystal's structure and ground state.", "Learned potentials relaxed some other structures of this formula and put them higher, and DFT didn't calculate them, so one may still be lower."]}, "run_times": {"this_property": ["HSE06 single point with band energies (8 atoms, 75 k-points, bands at 5 k-points): 12 s on 16 vCPUs (AMD EPYC).", "r²SCAN+rVV10 single point with independent-particle optics (8 atoms, 160 k-points, 80-point k-mesh for the optics, 95 bands, k·p interpolation between the k-points): 46 s on 4 vCPUs (AMD EPYC).", "r²SCAN+rVV10 single point with independent-particle optics (8 atoms, 160 k-points, 1 k-point for the optics, 13 empty bands): 23 s on 4 vCPUs (AMD EPYC).", "Together these used 7.8 vCPU-minutes."]}}